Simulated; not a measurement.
{"material": "amorphous SiO₂/largely crystalline HfO₂ with an oxide layer of 50% Gd and 50% La, at 10.9×10¹⁴ cations/cm²", "family": "thinner and thicker dipole layers between amorphous silica and largely crystalline hafnia", "design": {"dopant": "Gd", "codopant": "La", "share": 50, "cations": 12}, "added_cations_1e14_per_cm2": {"Gd": 5.44, "La": 5.44}, "method": "Learned potentials made this structure. NEP89 quenched the two films, and PET-MAD relaxed them, and then, with every mass set to 25 u, melted the middle of the stack at 5000 K, held it at 3200 K for 4.5 ps, cooled it to 1400 K in 9 ps and then to 100 K, and relaxed it. r²SCAN in VASP at 420 eV (PAW, Γ point, dipole correction) then relaxed it for up to 12 steps, towards 0.12 eV/Å. Atoms tagged 0 stayed where the potentials put them, and those tagged 2 moved as one body. A threshold shift is the vacuum step of a blank, which is the same stack with a layer of HfO₂, less this stack's. The learned potential is poor for open 4f shells, so it melted Y in place of Gd, and only the DFT relaxation tells the two apart. There Gd is trivalent, with its 4f electrons held in the core, so their levels are left out of the gap. Our DFT code has no PAW file of Eu, Gd or Yb with 4f in the core, so VASP calculated these cells. The undoped ones are our DFT code's. The blank's layer has as many cations as this one. What HSE06 adds to the blank is taken from a blank with eight. No cell was tested for whether bonds still join the silica to the hafnia.", "check_against_measurements": "At this dose the method failed its check. With La, Al and Y, mean shifts from the blank were 0.37 V off, where predicting no shift gives 0.29, though the three came out in the measured order. From the stack with no layer, which wasn't the check's zero, they were 0.20 V off. The measured values were interpolated or scaled from other doses, and the other elements and quantities are unchecked at this one. Measured with Gd alone, in other stacks: about −0.35 V from a cap of unknown dose, though +0.11 V without the gate's silicon overlayer (Caraveo-Frescas et al., Applied Physics Letters, 2012). Measured with La alone, in other stacks: −55 mV for each 10¹⁴/cm² (Suarez-Segovia et al., IEEE Electron Device Letters), and −0.35 V from a cap of unknown dose (Sato et al., VLSI Symposium 2008).", "limits": "There is no silicon channel, gate metal or fixed charge, and the layer was put at the interface by hand. The potentials have no explicit long-range electrostatics. PET-MAD's energies favour large dipoles more than r²SCAN's do, so it probably exaggerates differences between layers. The slab's free faces can set its gap. The melt's height is fixed by an assumed volume for each oxide, which the added thickness mostly repeats.", "note": "This is one small glass. Its step scatters from glass to glass by 0.6 to 1.2 V, depending on the layer, so only the mean of many is a prediction. A state's shares are of its weight inside VASP's PAW spheres, and another division would give other shares.", "zero_of_the_shifts": "The blank only adds HfO₂ to HfO₂, which should shift nothing, yet its vacuum step lies 0.41 ± 0.05 V from that of the stack with no layer, for an unknown cause. So the zero of these shifts is unsure by about that much, and those from the blank were mostly more negative than the measured ones.", "threshold_shift_of_all_cells_V": {"mean": -0.717, "standard_error": 0.077, "cells": 127, "mean_from_the_stack_with_no_layer": -0.307}, "r2SCAN": {"vacuum_step_hafnia_less_silica_eV": 0.396, "slab_gap_eV": 3.348, "highest_filled_state_shares": {"O": 0.95, "Si": 0.0, "Hf": 0.05, "La": 0.0, "Gd": 0.0}, "lowest_empty_state_shares": {"O": 0.12, "Si": 0.0, "Hf": 0.26, "La": 0.55, "Gd": 0.06}, "threshold_shift_V": -2.674, "largest_force_left_eV_per_angstrom": 0.228, "dopants": {"Gd": {"effective_coordination_number": 5.39, "oxygen_bond_angstrom": 2.3, "share_of_its_oxygens_on_Si": 0.3, "share_of_its_oxygens_on_Hf": 0.63}, "La": {"effective_coordination_number": 6.01, "oxygen_bond_angstrom": 2.454, "share_of_its_oxygens_on_Si": 0.24, "share_of_its_oxygens_on_Hf": 0.74}}, "Si_O_Si_bridges": 43, "oxygens_on_one_Si": 10, "O_O_bonds": 0}, "structure_from_the_learned_potentials": {"cell_angstrom": [10.5, 10.5, 31.0], "elements": "O O O Si O O Si O O Si Si Si O O Si Si O Si O Si O Si Si Si O O Si O Si O O O Si Si O O Si O O Si O O Si O O O O O O O O O O Si O Si Si O O Si O O O O O O O O Si O O O O Hf Hf O O O O O O O O Hf Hf O O Hf O O O Hf O O O O Hf Hf O O O O Hf O Hf O O O Hf O Hf Hf O O O O O Hf Hf Hf O O O Hf Hf O O Hf O Hf O O O Hf O Hf O O O O Hf O Hf O O La Gd O Gd La La O O O O O O O O Gd O Gd O La Gd O O Gd La O O La O O", "tags": "011011110011110001000010000011011101011110111101000011001110011110001010212112212221211212111111112222111222212212111221122122111222221121122211111111111111111111111111111111", "positions_angstrom": [[9.99, 1.163, 5.516], [7.009, 0.672, 11.377], [1.752, 6.424, 13.06], [6.334, 0.602, 7.306], [0.01, 8.316, 9.409], [8.517, 4.115, 15.003], [7.31, 3.971, 13.887], [0.584, 9.031, 11.63], [8.33, 4.993, 8.009], [7.31, 4.896, 9.273], [10.384, 1.614, 9.351], [4.163, 8.81, 9.929], [8.479, 9.287, 10.479], [0.249, 2.756, 10.456], [10.016, 8.405, 7.897], [2.273, 7.023, 7.126], [2.165, 5.665, 6.228], [7.503, 6.494, 11.85], [5.89, 4.426, 8.593], [10.462, 2.546, 6.306], [2.137, 4.033, 8.298], [7.879, 7.685, 6.083], [2.741, 5.242, 12.468], [8.198, 4.75, 6.392], [9.816, 9.944, 7.396], [5.176, 10.099, 6.754], [4.969, 8.501, 6.976], [7.59, 0.715, 6.288], [6.616, 1.299, 12.81], [7.069, 6.149, 10.31], [8.616, 7.689, 7.521], [2.556, 3.921, 13.399], [9.967, 4.207, 10.672], [9.375, 8.88, 11.776], [2.608, 6.528, 8.652], [7.687, 5.26, 12.895], [9.007, 10.452, 6.071], [10.24, 4.396, 12.254], [2.542, 4.953, 10.862], [7.772, 0.192, 10.07], [3.632, 10.147, 13.212], [3.49, 7.952, 6.532], [4.772, 7.191, 12.563], [8.97, 7.278, 12.043], [8.869, 1.287, 9.7], [5.043, 1.682, 12.551], [8.546, 9.016, 5.32], [8.378, 4.056, 10.261], [6.987, 0.029, 8.671], [0.841, 7.789, 7.176], [8.214, 6.169, 5.549], [1.482, 3.083, 5.945], [4.203, 7.741, 11.136], [3.926, 0.613, 11.944], [6.249, 7.796, 6.238], [5.566, 3.624, 7.194], [1.906, 5.218, 9.404], [6.374, 7.446, 12.468], [0.815, 0.347, 9.655], [2.477, 4.132, 6.713], [10.492, 2.224, 7.888], [7.57, 2.603, 13.03], [4.532, 10.258, 10.624], [2.569, 8.984, 9.617], [2.57, 1.394, 11.623], [5.664, 2.043, 7.506], [4.088, 3.887, 6.566], [4.992, 8.235, 8.565], [1.085, 9.324, 10.072], [6.736, 4.058, 6.145], [0.281, 5.27, 9.712], [9.41, 3.754, 5.962], [3.556, 0.422, 23.667], [7.48, 0.398, 21.074], [2.144, 5.678, 24.152], [3.241, 4.59, 20.242], [0.763, 5.117, 19.591], [8.764, 2.18, 25.631], [8.766, 9.176, 25.632], [10.078, 5.391, 17.126], [1.029, 0.429, 23.866], [6.28, 3.93, 23.867], [0.707, 9.179, 25.678], [4.265, 3.342, 21.392], [10.06, 0.428, 25.259], [1.29, 9.336, 21.832], [9.027, 7.818, 17.877], [2.145, 9.178, 24.152], [6.059, 9.927, 20.076], [8.765, 5.68, 25.634], [9.41, 10.236, 20.261], [7.75, 3.876, 21.079], [2.891, 7.069, 18.33], [4.084, 1.064, 15.984], [8.738, 7.185, 20.62], [3.9, 7.708, 20.699], [9.948, 8.661, 21.398], [4.232, 8.474, 18.824], [8.808, 7.423, 23.674], [3.515, 9.176, 25.625], [8.808, 0.424, 23.675], [0.706, 2.179, 25.679], [9.591, 6.244, 19.104], [1.658, 5.602, 22.025], [2.02, 0.581, 16.005], [6.281, 0.431, 23.866], [3.555, 3.926, 23.668], [1.027, 3.928, 23.864], [4.808, 7.428, 25.253], [8.259, 4.721, 19.189], [7.396, 9.179, 24.159], [2.143, 2.179, 24.151], [7.809, 9.151, 22.062], [5.954, 2.179, 25.68], [4.258, 1.749, 20.302], [0.069, 7.964, 14.992], [2.321, 2.414, 22.006], [4.808, 0.427, 25.252], [10.06, 3.928, 25.258], [8.232, 4.126, 17.083], [3.143, 10.108, 18.848], [1.03, 7.428, 23.865], [6.281, 7.43, 23.868], [0.991, 3.742, 21.178], [4.808, 3.928, 25.252], [5.955, 5.678, 25.68], [7.253, 5.504, 22.058], [2.297, 6.536, 20.393], [6.486, 3.191, 17.466], [7.395, 2.18, 24.158], [3.513, 2.176, 25.622], [3.515, 5.68, 25.623], [0.708, 5.677, 25.678], [10.06, 7.428, 25.258], [8.137, 0.041, 17.123], [7.116, 7.789, 17.278], [3.557, 7.424, 23.667], [7.036, 2.166, 21.99], [7.74, 1.579, 19.45], [8.805, 3.927, 23.675], [7.395, 5.679, 24.16], [5.954, 9.181, 25.68], [9.365, 0.878, 18.362], [5.805, 4.041, 20.297], [9.098, 9.856, 12.972], [10.078, 5.882, 14.11], [5.041, 9.58, 15.045], [1.186, 2.267, 19.624], [3.975, 3.206, 15.162], [1.365, 3.712, 17.718], [0.996, 2.191, 12.935], [1.025, 0.233, 14.34], [1.762, 2.544, 15.625], [4.206, 7.834, 13.912], [0.616, 7.675, 19.838], [3.657, 4.175, 17.072], [5.446, 9.166, 17.286], [9.644, 3.336, 21.239], [5.894, 7.118, 18.904], [2.307, 0.585, 20.649], [2.644, 9.102, 15.84], [8.676, 9.821, 15.039], [5.874, 3.973, 14.526], [6.369, 7.45, 21.264], [5.307, 4.921, 18.281], [6.722, 0.336, 14.116], [9.589, 2.64, 17.479], [1.973, 8.657, 13.742], [5.611, 1.093, 18.289], [0.56, 0.042, 17.346], [7.008, 5.834, 16.937], [0.968, 8.173, 17.253], [4.325, 5.637, 12.578], [7.164, 8.378, 15.385]]}, "structure_after_r2SCAN": {"cell_angstrom": [10.5, 10.5, 31.0], "elements": "O O O Si O O Si O O Si Si Si O O Si Si O Si O Si O Si Si Si O O Si O Si O O O Si Si O O Si O O Si O O Si O O O O O O O O O O Si O Si Si O O Si O O O O O O O O Si O O O O Hf Hf O O O O O O O O Hf Hf O O Hf O O O Hf O O O O Hf Hf O O O O Hf O Hf O O O Hf O Hf Hf O O O O O Hf Hf Hf O O O Hf Hf O O Hf O Hf O O O Hf O Hf O O O O Hf O Hf O O La Gd O Gd La La O O O O O O O O Gd O Gd O La Gd O O Gd La O O La O O", "tags": "011011110011110001000010000011011101011110111101000011001110011110001010212112212221211212111111112222111222212212111221122122111222221121122211111111111111111111111111111111", "positions_angstrom": [[9.99, 1.163, 5.516], [6.97, 0.649, 11.32], [1.831, 6.38, 13.0], [6.334, 0.602, 7.306], [0.025, 8.3, 9.397], [8.598, 4.12, 14.745], [7.377, 4.061, 13.65], [0.62, 9.071, 11.587], [8.33, 4.993, 8.009], [7.31, 4.896, 9.273], [10.37, 1.641, 9.355], [4.147, 8.859, 9.874], [8.552, 9.36, 10.43], [0.253, 2.776, 10.444], [10.016, 8.405, 7.897], [2.273, 7.023, 7.126], [2.165, 5.665, 6.228], [7.551, 6.644, 11.741], [5.89, 4.426, 8.593], [10.462, 2.546, 6.306], [2.137, 4.033, 8.298], [7.879, 7.685, 6.083], [2.806, 5.215, 12.387], [8.198, 4.75, 6.392], [9.816, 9.944, 7.396], [5.176, 10.099, 6.754], [4.969, 8.501, 6.976], [7.59, 0.715, 6.288], [6.639, 1.42, 12.688], [7.141, 6.231, 10.212], [8.616, 7.689, 7.521], [2.649, 3.87, 13.271], [9.966, 4.219, 10.668], [9.42, 9.027, 11.769], [2.608, 6.528, 8.652], [7.736, 5.397, 12.747], [9.007, 10.452, 6.071], [10.258, 4.418, 12.234], [2.552, 4.912, 10.804], [7.786, 0.229, 10.041], [3.821, 10.11, 12.998], [3.49, 7.952, 6.532], [4.798, 7.196, 12.455], [8.988, 7.44, 12.025], [8.837, 1.364, 9.666], [5.048, 1.791, 12.404], [8.546, 9.016, 5.32], [8.378, 4.072, 10.255], [6.987, 0.029, 8.671], [0.841, 7.789, 7.176], [8.214, 6.169, 5.549], [1.482, 3.083, 5.945], [4.113, 7.827, 11.112], [3.973, 0.669, 11.795], [6.249, 7.796, 6.238], [5.566, 3.624, 7.194], [1.888, 5.221, 9.387], [6.373, 7.57, 12.298], [0.772, 0.353, 9.615], [2.477, 4.132, 6.713], [10.492, 2.224, 7.888], [7.583, 2.736, 12.734], [4.549, 10.337, 10.45], [2.563, 9.032, 9.521], [2.568, 1.372, 11.538], [5.664, 2.043, 7.506], [4.088, 3.887, 6.566], [4.992, 8.235, 8.565], [1.091, 9.342, 10.025], [6.736, 4.058, 6.145], [0.266, 5.286, 9.69], [9.41, 3.754, 5.962], [3.586, 0.481, 23.187], [7.637, 0.49, 20.745], [2.174, 5.737, 23.672], [3.313, 4.65, 19.798], [0.782, 5.158, 19.223], [8.795, 2.239, 25.152], [8.797, 9.235, 25.153], [10.203, 5.55, 16.704], [1.059, 0.488, 23.387], [6.31, 3.989, 23.387], [0.737, 9.238, 25.199], [4.288, 3.352, 20.955], [10.09, 0.487, 24.779], [1.347, 9.319, 21.432], [9.062, 7.89, 17.518], [2.175, 9.237, 23.673], [6.228, 10.062, 19.719], [8.796, 5.739, 25.154], [9.536, 10.312, 19.938], [7.793, 3.913, 20.676], [2.952, 6.999, 17.942], [4.202, 1.02, 15.801], [8.782, 7.263, 20.192], [3.893, 7.877, 20.235], [9.978, 8.671, 21.039], [4.201, 8.501, 18.342], [8.838, 7.482, 23.195], [3.545, 9.235, 25.145], [8.838, 0.483, 23.196], [0.736, 2.238, 25.2], [9.643, 6.296, 18.723], [1.719, 5.628, 21.586], [2.18, 0.518, 15.941], [6.311, 0.49, 23.387], [3.585, 3.985, 23.189], [1.057, 3.987, 23.384], [4.838, 7.487, 24.774], [8.324, 4.792, 18.807], [7.426, 9.239, 23.68], [2.173, 2.239, 23.672], [7.879, 9.191, 21.63], [5.984, 2.238, 25.2], [4.276, 1.767, 19.862], [0.11, 8.095, 14.756], [2.348, 2.469, 21.533], [4.838, 0.487, 24.773], [10.09, 3.987, 24.778], [8.251, 4.149, 16.778], [2.988, 10.083, 18.283], [1.06, 7.487, 23.386], [6.311, 7.489, 23.389], [1.009, 3.793, 20.771], [4.838, 3.987, 24.773], [5.985, 5.737, 25.201], [7.3, 5.591, 21.587], [2.357, 6.589, 19.994], [6.528, 3.248, 17.098], [7.425, 2.239, 23.679], [3.543, 2.236, 25.143], [3.545, 5.739, 25.144], [0.738, 5.736, 25.199], [10.09, 7.487, 24.778], [8.162, 0.272, 16.981], [7.178, 7.809, 16.951], [3.587, 7.483, 23.188], [7.069, 2.239, 21.594], [7.924, 1.792, 19.207], [8.835, 3.986, 23.196], [7.426, 5.738, 23.681], [5.985, 9.24, 25.2], [9.53, 1.072, 18.142], [5.856, 4.043, 19.903], [9.177, 10.111, 12.881], [10.064, 5.978, 14.027], [5.238, 9.602, 14.777], [1.12, 2.225, 19.161], [4.129, 3.117, 14.888], [1.439, 3.827, 17.328], [1.029, 2.168, 12.941], [1.212, 0.212, 14.214], [1.847, 2.438, 15.429], [4.272, 7.769, 13.841], [0.671, 7.688, 19.458], [3.668, 4.196, 16.702], [5.562, 9.212, 16.982], [9.688, 3.358, 20.817], [5.868, 7.17, 18.51], [2.324, 0.583, 20.228], [2.75, 9.065, 15.66], [9.036, 9.923, 15.047], [5.951, 4.102, 14.299], [6.392, 7.556, 20.836], [5.275, 4.976, 17.928], [6.779, 0.566, 14.037], [9.682, 2.764, 17.114], [2.106, 8.667, 13.546], [5.874, 1.112, 17.916], [0.433, -0.014, 16.952], [7.103, 5.882, 16.579], [1.023, 8.144, 16.98], [4.397, 5.633, 12.395], [7.378, 8.495, 15.122]]}, "run_times": ["melt and quench of 2 cells with the learned potential PET-MAD, 64 runs (174 atoms): 2,532 to 4,941 s each on 4 vCPUs (AMD EPYC, Intel Xeon).", "r²SCAN relaxation in VASP, 127 runs (174 atoms): 2,236 to 8,205 s each on 16 vCPUs (AMD EPYC, Intel Xeon).", "HSE06 single point in VASP, 4 runs (174 atoms): 1,864 to 2,504 s each on 16 vCPUs (AMD EPYC, Intel Xeon)."]}